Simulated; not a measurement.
{"formula": "V2O5", "space_group": "P2_1/m", "property": "doping limits", "method": {"name": "r²SCAN+rVV10 supercells of the charged native defects, at one k-point, corrected for their size, and set against HSE06's band edges", "program": "VASP 6.6.1, with our DFT code for the band edges and the permittivity, and pydefect 0.10.1 for the correction", "known_error": "Where two crystals' limits differed by 0.75 eV or more, the one with the lower value had reached the higher measured carrier density in 26 of 26 p-type pairs, mostly against three oxides, and 36 of 47 n-type ones, and in wide gaps the limits can be too hopeful by 0.7 eV or more."}, "notes": ["A limit is the Fermi level at which the first of these native defects costs nothing, and says nothing of whether a dopant dissolves or is shallow.", "The remaining notes are on the crystal's structure and ground state.", "The measured crystal that matches it was made under high pressure, and may be only metastable at normal pressure.", "A real form can lie above another if it is made at high pressure or temperature. DFT can also misrank two forms, as r²SCAN puts rutile above anatase, and hcp Co above bcc.", "The gap in r²SCAN+rVV10 is typically 20 to 30% too narrow, by our tests."], "caution": "Some of these results are doubtful; see the notes after them.", "structure": {"cell": {"a": 6.261, "b": 3.537, "c": 7.043, "beta": 90.46}, "sites": [["V", "2e", 0.1953, 0.25, 0.4002], ["V", "2e", 0.742, 0.25, 0.2181], ["O", "2e", 0.0369, 0.25, 0.1983], ["O", "2e", 0.261, 0.25, 0.6958], ["O", "2e", 0.4397, 0.25, 0.3242], ["O", "2e", 0.6765, 0.25, 0.0038], ["O", "2e", 0.8542, 0.25, 0.5325]], "relaxed_in": "r²SCAN+rVV10", "starting_structure": "a measured one from the Crystallography Open Database"}, "values": {"host_band_gap_eV": 2.89, "p_type_limit_above_valence_band_eV": 1.83, "n_type_limit_below_conduction_band_eV": -0.31, "growth_for_these_limits": "the one that needs the least gas"}, "ground_state": {"method": "r²SCAN+rVV10", "program": "our DFT code", "energy_above_hull_meV_per_atom": 16, "magnetic_order": "none"}, "notes_on_the_results": {"notes": ["The limits are from vacancies of V and O; interstitial V and O; the antisites O on V and V on O. Of the sites of O, only three were calculated. Net charges are in brackets, with any spin. With its electrons paired, each is taken at its usual charges, or, if it has none, at growing charges of both signs, up to one that is too great for it, and beyond 4 only as far as its ions' full charges lead. Unpaired electrons are tried where one of those states has a level for them. A listed state needn't be the defect's stable one anywhere in the gap, and at a high charge may include carriers that the host traps beside it. The supercell has 84 atoms, and its images lie 10.0 Å apart. There, at one mean-value k-point, away from Γ, VASP relaxed 68 defect structures with PBEsol, and then, with r²SCAN+rVV10, each defect's best at each charge that it held. A relaxation stops, often at its first step in the second functional, once it is predicted to gain under 4 meV more in the first or 8 meV in the second, and that gain is counted. One that runs out of steps may have up to 50 meV left. The size correction (after Kumagai and Oba) uses a static permittivity of 6 to 48 by axis.", "Aligned by the mean electrostatic potential, HSE06's valence-band top lies 0.61 eV below r²SCAN+rVV10's, and its conduction-band bottom 0.52 eV above r²SCAN+rVV10's, whose gap is 1.76 eV with the supercell's settings. HSE06 can make a gap this wide too narrow, and both limits too hopeful. In our tests the limits were up to 0.7 eV too hopeful in main-group oxides and nitrides, and the gaps fell shortest in salts, while those of titanates and a tantalate were about right. The chemical potentials are bounded by the crystal's competing phases, calculated in our DFT code with r²SCAN+rVV10 at 0 K, and by O₂ at 1000 K and 1 bar, with free energies from CODATA and the NIST-JANAF tables. Any lower form of its own formula is ignored.", "p-type limit: 1.83 eV, counted from the valence-band top into the gap. With the Fermi level there, interstitial V (5+) costs nothing. This is with chemical potentials, counted from the elements at 0 K, of −6.13 eV for V and −1.04 eV for O, in equilibrium with solid V₃O₇ from the Materials Project. By these energies the crystal can't form from O₂ at 1000 K and 1 bar (−1.10 eV for O), so the growth that needs the least of that gas is taken, whether or not it is the best. For p-type doping it is usually the worst.", "In that growth, with the Fermi level at the valence-band top, the formation energies, in the order in which the donors would pin it, are −9.15 eV for interstitial V (5+), −10.76 eV for V on O (7+), −9.18 eV for V on O (6+, spin 1/2), −2.80 eV for the O vacancy (2+), −6.40 eV for V on O (5+), −3.95 eV for V on O (4+, spin 1/2) and −0.03 eV for the O vacancy (+, spin 1/2). Interstitial V (5+) has 6 O at 1.79 to 2.00 Å.", "n-type limit: −0.31 eV, counted from the conduction-band bottom into the gap, and so inside the band. Only with the Fermi level there would the V vacancy (5−) cost nothing. In a gap this wide, the error in that edge leaves it open whether n-type doping is hindered. This is in the same growth.", "In that growth, with the Fermi level at the conduction-band bottom, the formation energies, in the order in which the acceptors would pin it, are 1.54 eV for the V vacancy (5−), 2.45 eV for interstitial O (2−), 4.71 eV for O on V (3−), 4.41 eV for O on V (2−, spin 1/2), 2.95 eV for interstitial O (−, spin 1/2) and 5.71 eV for O on V (−). Where a defect costs more at a greater charge, by these energies it never takes that charge with the Fermi level in the gap. Around the V vacancy (5−), one V atom nearby moves 1.3 Å, to lie between two empty sites, and then has 4 O at 1.60 to 1.83 Å.", "O on V (+) is left out, since it doesn't hold that charge here, and takes electrons from the valence band or from distant atoms. V on O (+), V on O (3+), O on V (5−), O on V (4−) and V on O (−) are left out, since each doesn't hold that charge here, and gives electrons to the conduction band or to distant atoms. Whether a defect holds a charge was tested only in PBEsol or r²SCAN, so a state that is left out might be held with the Fermi level between r²SCAN's band edge and HSE06's. The n-type limit lies beyond r²SCAN's own band edge, so such a state could pin the Fermi level sooner. A hole or an electron in a wide orbital that is made of a band's own states is taken to move with that band's edge from r²SCAN to HSE06. The formation energies above include that change, which is 0.52 eV for the O vacancy (+, spin 1/2) and 0.52 eV for V on O (4+, spin 1/2).", "The remaining notes are on the crystal's structure and ground state.", "The crystal lies 16 meV per atom above another structure of this formula, one from our own calculations in space group P4/n."]}, "run_times": {"this_property": ["Our DFT code, r²SCAN single point, 2 runs (14 atoms): 8 s (60 k-points) and 17 s (252 k-points) on 4 vCPUs.", "Our DFT code, r²SCAN single point with band energies (14 atoms, 60 k-points, bands at 137 k-points): 7 s on 16 vCPUs (AMD EPYC).", "Our DFT code, r²SCAN single point with band energies, 4 runs (14 atoms): from 6 s (60 k-points, bands at 10 k-points) to 11 s (108 k-points, bands at 4 k-points) on 4 vCPUs, summing to 37 s.", "Our DFT code, HSE06 single point with band energies (14 atoms, 72 k-points, bands at 6 k-points): 93 s on 16 vCPUs (AMD EPYC).", "Our DFT code, r²SCAN DFPT Γ-point phonons, permittivity and Born charges with their ground state (14 atoms, 96 k-points, further k-points of its own for the field's response): 23 s on 16 vCPUs (AMD EPYC).", "pydefect, finite-size charge corrections, 82 runs: 2 to 4 s each on 4 vCPUs (AMD EPYC), summing to 3.7 min.", "Its runs, timed or not, include those on the perfect crystal, and any on an element, but not those behind its hull of competing phases."]}}